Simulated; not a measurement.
{"formula": "Ag2P2O5F2", "space_group": "C2/c", "property": "Seebeck coefficient against doping and temperature", "of": {"carriers": "electrons"}, "method": {"name": "Boltzmann equation at a constant relaxation time, on r²SCAN's bands with spin–orbit coupling and without rVV10", "program": "The DFT code and BoltzTraP2 26.3.1", "known_error": "In our only tests with gaps over 1 eV in r²SCAN, on three oxides and TiCoSb, whose gaps reach 2.2 eV, it fell short of all 14 measured coefficients, typically by a third."}, "notes": ["BoltzTraP2 interpolated the bands from 135 k-points that symmetry leaves distinct, and misses further points near the edges by about 1 meV.", "Each mass is that of one parabolic band with as many electrons and the same conductivity or Seebeck coefficient.", "The values without an axis are for grains of all orientations side by side. In so low a symmetry the axes are the conductivity's principal ones, which are found anew at each doping and temperature.", "While one sign of carrier conducts, the coefficient depends on how the relaxation time changes with energy, and not on its length. The second set of values has scattering in proportion to the density of states, which in doped crystals missed measurements by more, nearly always falling short, and sometimes had the wrong sign.", "The highest power factor is sought among the dopings of 10¹⁷ to 10²¹ per cm³ that give the coefficient the carriers' own sign, and leave the Fermi level within 0.5 eV of the gap.", "Doping only moves the Fermi level in the static crystal's bands, which is crude at 10²¹ per cm³. Phonon drag and polarons are left out, and whether the crystal can be so doped or so heated isn't calculated.", "The remaining notes are on the crystal's structure and ground state.", "r²SCAN+rVV10 puts Cu's and Ag's filled d levels too high, so such a compound's gap is typically 0.8 to 1.5 eV too narrow, and can close."], "caution": "Some of these results are doubtful; see the notes after them.", "values": {"net_doping_per_cm3": [1e+18, 1e+19, 1e+20, 1e+21], "seebeck_coefficient_microvolt_per_K": {"300 K": [-404, -213, -68, null], "600 K": [-494, -298, -124, null], "900 K": [-547, -350, -166, null]}, "seebeck_coefficient_with_scattering_by_density_of_states_microvolt_per_K": {"300 K": [-355, -171, -45, null], "600 K": [-446, -252, -89, null], "900 K": [-498, -302, -124, null]}, "seebeck_coefficient_by_axis_microvolt_per_K": {"best conducting": {"300 K": [-404, -213, -68, null], "600 K": [-494, -298, -124, null], "900 K": [-547, -350, -166, null]}, "second": {"300 K": [-404, -213, -68, null], "600 K": [-494, -298, -124, null], "900 K": [-547, -350, -166, null]}, "third": {"300 K": [-404, -213, -68, null], "600 K": [-494, -298, -124, null], "900 K": [-547, -350, -165, null]}}, "conductivity_over_relaxation_time_1e18_per_ohm_m_s": {"300 K": [0.056, 0.56, 5.4, null], "600 K": [0.055, 0.55, 5.3, null], "900 K": [0.054, 0.54, 5.3, null]}, "conductivity_over_relaxation_time_by_axis_1e18_per_ohm_m_s": {"best conducting": {"300 K": [0.06, 0.6, 5.8, null], "600 K": [0.059, 0.59, 5.8, null], "900 K": [0.058, 0.58, 5.7, null]}, "second": {"300 K": [0.056, 0.56, 5.4, null], "600 K": [0.055, 0.55, 5.4, null], "900 K": [0.054, 0.54, 5.3, null]}, "third": {"300 K": [0.052, 0.51, 5.0, null], "600 K": [0.05, 0.5, 4.9, null], "900 K": [0.049, 0.49, 4.8, null]}}, "fermi_level_above_the_conduction_band_bottom_eV": {"300 K": [-0.06, 0.01, 0.15, null], "600 K": [-0.17, -0.04, 0.14, null], "900 K": [-0.3, -0.12, 0.11, null]}, "conductivity_mass_in_electron_masses": {"300 K": [0.5, 0.5, 0.52, null], "600 K": [0.51, 0.51, 0.53, null], "900 K": [0.52, 0.53, 0.54, null]}, "seebeck_mass_in_electron_masses": {"300 K": [0.5, 0.5, 0.5, null], "600 K": [0.5, 0.5, 0.51, null], "900 K": [0.5, 0.5, 0.51, null]}, "highest_power_factor_over_relaxation_time_1e10_W_per_m_K2_s": {"300 K": 3.0, "600 K": 8.2, "900 K": 15}, "doping_at_that_power_factor_per_cm3": {"300 K": 3e+19, "600 K": 9e+19, "900 K": 2e+20}, "seebeck_coefficient_at_that_power_factor_microvolt_per_K": {"300 K": -130, "600 K": -131, "900 K": -134}, "gap_of_these_bands_eV": 2.49}, "structure": {"cell": {"a": 11.863, "b": 7.425, "c": 6.522, "beta": 90.94}, "sites": [["Ag", "8f", 0.1389, 0.1289, 0.3741], ["P", "8f", 0.1043, 0.2924, 0.8688], ["O", "4e", 0, 0.6158, 0.25], ["O", "8f", 0.0628, 0.177, 0.0388], ["O", "8f", 0.1864, 0.2136, 0.7233], ["F", "8f", 0.1559, 0.4684, 0.9595]], "relaxed_in": "r²SCAN+rVV10", "starting_structure": "a guess, made by putting other elements into another crystal's structure, and relaxing or resizing it with learned potentials"}, "ground_state": {"method": "r²SCAN+rVV10", "program": "dft", "energy_above_hull_meV_per_atom": 2, "magnetic_order": "none"}, "notes_on_the_results": {"notes": ["The bands have a gap of 2.49 eV, against a gap of 2.53 eV without spin–orbit coupling.", "Within 0.3 eV of their bottom, the conduction bands have minima at Γ (one valley).", "A null Seebeck coefficient at one doping is where the Fermi level would lie over 0.5 eV beyond the gap, which wasn't calculated."]}, "run_times": {"this_property": ["r²SCAN single point (22 atoms, 30 k-points): 13 s on 4 vCPUs (AMD EPYC).", "r²SCAN single point (22 atoms, 144 k-points): 11 s on 16 vCPUs (AMD EPYC).", "r²SCAN single point with band energies (22 atoms, 30 k-points, bands at 77 k-points): 8 s on 16 vCPUs (AMD EPYC).", "r²SCAN single point with band energies (22 atoms, 30 k-points, bands at 5 k-points): 9 s on 4 vCPUs (AMD EPYC).", "r²SCAN+SOC single point with band energies, 3 runs (22 atoms, 30 k-points): from 17 s (bands at 46 k-points) to 26 s (bands at 42 k-points) on 16 vCPUs (AMD EPYC), summing to 69 s.", "BoltzTraP2, band interpolation and Boltzmann transport (22 atoms, 15 bands, 135 irreducible k-points): 5 s on 4 vCPUs (Intel Xeon).", "BoltzTraP2, band interpolation and search for valleys (22 atoms, 15 bands, 135 irreducible k-points): 2 s on 4 vCPUs (Intel Xeon).", "Together these used 25 vCPU-minutes."]}}